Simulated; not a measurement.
{"formula": "Ca3AlSb3", "space_group": "Pnma", "property": "band gap", "method": {"name": "HSE06, without phonons or spin–orbit coupling, but for the values that name the coupling", "program": "dft"}, "notes": ["The change that spin–orbit coupling makes to the gap is from HSE06 made self-consistent with it.", "HSE06's band edges weren't searched for again with the coupling, so its gap with that may really be narrower.", "In our tests on 16 gaps under 4 eV, HSE06 with the coupling was 0.2 eV narrower than measured on average, and it can be 1 eV narrower in an ionic crystal."], "caution": "The crystal's structure or ground state is in some doubt; see the notes after the results.", "structure": {"cell": {"a": 12.851, "b": 4.486, "c": 14.225}, "sites": [["Ca", "4c", 0.0597, 0.25, 0.111], ["Ca", "4c", 0.2723, 0.25, 0.2797], ["Ca", "4c", 0.3492, 0.25, 0.9956], ["Al", "4c", 0.0667, 0.25, 0.7029], ["Sb", "4c", 0.0402, 0.25, 0.3509], ["Sb", "4c", 0.1128, 0.25, 0.8898], ["Sb", "4c", 0.2556, 0.25, 0.6194]], "relaxed_in": "r²SCAN+rVV10", "starting_structure": "a calculated one from the Materials Project"}, "values": {"band_gap_eV": 0.76, "gap_type": "direct", "valence_top_at": "Γ", "conduction_bottom_at": "Γ", "least_direct_gap_eV": 0.76, "band_gap_with_spin_orbit_eV": 0.56, "least_direct_gap_with_spin_orbit_eV": 0.56}, "measured": ["Measured: band gap 0.65 eV."], "ground_state": {"method": "r²SCAN+rVV10", "program": "dft", "energy_above_hull_meV_per_atom": 0, "band_gap_eV": 0.57, "band_gap_with_spin_orbit_eV": 0.38, "magnetic_order": "none"}, "notes_on_the_results": {"notes": ["The remaining notes are on the crystal's structure and ground state.", "The ground state's band edges weren't searched for again with spin–orbit coupling, so its gap with that may be too wide."], "on_the_method": {"known_error": "In our tests on 27 semiconductors to which it gave under 1 eV, HSE06 missed the measured gap by 0.2 eV on average."}}, "run_times": {"this_property": ["HSE06 single point with band energies (28 atoms, 10 k-points, bands at 3 k-points): 38 s on 32 vCPUs (AMD EPYC).", "HSE06 single point (28 atoms, 6 k-points): 18 s on 32 vCPUs (AMD EPYC).", "HSE06+SOC single point (28 atoms, 6 k-points): 98 s on 32 vCPUs (AMD EPYC).", "Together these used 82 vCPU-minutes."]}}